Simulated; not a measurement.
{"formula": "ZnMnTiS4", "space_group": "Imma", "property": "band gap", "method": {"name": "HSE06, without phonons or spin–orbit coupling", "program": "dft", "known_error": "In our tests HSE06 left no gap in two magnets that are measured to have one of about 1 eV or more."}, "notes": ["The calculation keeps the crystal's symmetry, so it could miss a gap that needs orbitals or charges to order, or atoms to pair.", "The remaining notes are on the crystal's structure and ground state.", "Without a U, r²SCAN can turn an insulating sulfide or selenide with moments into a metal, as r²SCAN did GaV₄S₈ in our tests, though most such metals had no gap in HSE06 either.", "r²SCAN can give a metal moments that are too large, or that the real one lacks, and can choose the wrong order."], "caution": "The crystal's structure or ground state is in some doubt; see the notes after the results.", "structure": {"cell": {"a": 7.11, "b": 7.142, "c": 10.411}, "sites": [["Zn", "4e", 0, 0.25, 0.6142], ["Mn", "4a", 0, 0, 0], ["Ti", "4c", 0.25, 0.25, 0.25], ["S", "8h", 0, 0.0126, 0.2495], ["S", "8i", 0.2372, 0.25, 0.0158]], "relaxed_in": "r²SCAN", "starting_structure": "a calculated one from the Alexandria database"}, "values": {"band_gap_eV": 0.0}, "ground_state": {"method": "r²SCAN", "program": "dft", "energy_above_hull_meV_per_atom": 54, "band_gap_eV": 0.0, "magnetic_order": "antiferromagnetic", "kind_of_order_is_decided_in_this_method": false}, "notes_on_the_results": {"notes": ["The valence and conduction bands overlap, by at least 0.32 eV.", "The remaining notes are on the crystal's structure and ground state.", "The magnetic order is undecided, since the lowest states are too close to rank with confidence."]}, "run_times": {"this_property": ["HSE06 single point with band energies (14 atoms, 4×4×4 k-mesh, bands at 5 k-points, spin-polarised): 66 s on 16 vCPUs (AMD EPYC).", "HSE06 single point with band energies (14 atoms, 4×4×4 k-mesh, bands at 6 k-points, spin-polarised): 63 s on 32 vCPUs (AMD EPYC).", "PBEsol+U single point, 2 runs (14 atoms, 2×2×2 k-mesh, spin-polarised): 7 s each on 4 vCPUs (AMD EPYC).", "PBEsol+U search for the lowest filling of the orbitals (14 atoms, 2×2×2 k-mesh, spin-polarised, light settings): 1.8 min on 4 vCPUs (AMD EPYC).", "Together these used 59 vCPU-minutes."]}}